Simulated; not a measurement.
{"formula": "LaTaO4", "space_group": "I4_1/a", "property": "Seebeck coefficient against doping and temperature", "of": {"carriers": "electrons"}, "method": {"name": "Boltzmann equation at a constant relaxation time, on r²SCAN's bands with spin–orbit coupling", "program": "The DFT code and BoltzTraP2 26.3.1", "known_error": "In our only tests with gaps over 1 eV in r²SCAN, on three oxides and TiCoSb, whose gaps reach 2.2 eV, it fell short of all 14 measured coefficients, typically by a third."}, "notes": ["BoltzTraP2 interpolated the bands from 155 k-points that symmetry leaves distinct, and misses further points near the edges by about 1 meV.", "Each mass is that of one parabolic band with as many electrons and the same conductivity or Seebeck coefficient.", "The values without an axis are for grains of all orientations side by side.", "While one sign of carrier conducts, the coefficient depends on how the relaxation time changes with energy, and not on its length. The second set of values has scattering in proportion to the density of states, which in doped crystals missed measurements by more, nearly always falling short, and sometimes had the wrong sign.", "Doping only moves the Fermi level in the static crystal's bands, which is crude at 10²¹ per cm³. Phonon drag and polarons are left out, and whether the crystal can be so doped or so heated isn't calculated.", "The remaining notes are on the crystal's structure and ground state.", "In a wide-gap oxide of Ti, V, Nb, Ta, Mo or W, the gap in r²SCAN is typically 0 to 15% below the measured edge of absorption, by our tests."], "caution": "Some of these results are doubtful; see the notes after them.", "structure": {"origin_choice": 2, "cell": {"a": 5.408, "c": 11.606}, "sites": [["La", "4a", 0, 0.25, 0.125], ["Ta", "4b", 0, 0.25, 0.625], ["O", "16f", 0.1621, 0.0079, 0.7116]], "relaxed_in": "r²SCAN", "starting_structure": "a calculated one from the Alexandria database"}, "values": {"net_doping_per_cm3": [1e+18, 1e+19, 1e+20, 1e+21], "seebeck_coefficient_microvolt_per_K": {"300 K": [-748, -550, -352, -156], "600 K": [-802, -603, -405, -205], "900 K": [-828, -629, -431, -231]}, "seebeck_coefficient_with_scattering_by_density_of_states_microvolt_per_K": {"300 K": [-732, -534, -337, -142], "600 K": [-777, -579, -380, -179], "900 K": [-801, -603, -404, -203]}, "seebeck_coefficient_by_axis_microvolt_per_K": {"a": {"300 K": [-748, -549, -351, -155], "600 K": [-800, -601, -403, -203], "900 K": [-824, -626, -428, -228]}, "c": {"300 K": [-762, -563, -366, -172], "600 K": [-829, -630, -432, -234], "900 K": [-860, -662, -463, -265]}}, "conductivity_over_relaxation_time_1e18_per_ohm_m_s": {"300 K": [0.0078, 0.078, 0.77, 7.7], "600 K": [0.007, 0.07, 0.7, 6.8], "900 K": [0.0056, 0.056, 0.56, 5.3]}, "conductivity_over_relaxation_time_by_axis_1e18_per_ohm_m_s": {"a": {"300 K": [0.011, 0.11, 1.1, 11], "600 K": [0.0097, 0.097, 0.97, 9.4], "900 K": [0.0077, 0.077, 0.77, 7.3]}, "c": {"300 K": [0.0015, 0.015, 0.15, 1.5], "600 K": [0.0015, 0.015, 0.16, 1.6], "900 K": [0.0014, 0.014, 0.14, 1.4]}}, "fermi_level_above_the_conduction_band_bottom_eV": {"300 K": [-0.17, -0.11, -0.05, 0.03], "600 K": [-0.38, -0.26, -0.14, -0.01], "900 K": [-0.61, -0.43, -0.25, -0.07]}, "conductivity_mass_in_electron_masses": {"300 K": [3.6, 3.6, 3.6, 3.7], "600 K": [4.0, 4.0, 4.0, 4.2], "900 K": [5.0, 5.0, 5.0, 5.3]}, "seebeck_mass_in_electron_masses": {"300 K": [7.2, 7.2, 7.1, 6.5], "600 K": [5.4, 5.4, 5.4, 5.0], "900 K": [4.4, 4.4, 4.4, 4.2]}, "highest_power_factor_over_relaxation_time_1e10_W_per_m_K2_s": {"300 K": 19, "600 K": 29, "900 K": 28}, "doping_at_that_power_factor_per_cm3": {"300 K": 9e+20, "600 K": 1e+21, "900 K": 1e+21}, "seebeck_coefficient_at_that_power_factor_microvolt_per_K": {"300 K": -166, "600 K": -205, "900 K": -231}, "gap_of_these_bands_eV": 5.17}, "ground_state": {"method": "r²SCAN", "program": "dft", "energy_above_hull_meV_per_atom": 13, "magnetic_order": "none"}, "notes_on_the_results": {"notes": ["The bands have a gap of 5.17 eV, against a gap of 5.21 eV without spin–orbit coupling. r²SCAN puts empty f bands too low and filled ones too high, so these results would be unreliable if the narrow f bands of La lay near a band edge, which this calculation doesn't tell.", "Within 0.3 eV of their bottom, the conduction bands have minima at a point near k = (0.39, 0.47, 0) (4 valleys), at the zone-boundary point k = (0.5, 0.5, 0) (2 valleys, 0.03 eV higher) and at the zone-boundary point k = (0, 0, 1) (one valley, shared by 2 bands, 0.19 eV higher). Here k is in the reciprocal axes of the conventional cell. Valleys with a barrier of under 15 meV between them count as one.", "The highest power factor is sought among the dopings of 10¹⁷ to 10²¹ per cm³ that give the coefficient the carriers' own sign, and leave the Fermi level within 0.5 eV of the gap. At 600 and 900 K it is still rising at one of those limits.", "The remaining notes are on the crystal's structure and ground state.", "The crystal lies 13 meV per atom above another structure of this formula, a measured one (COD 1528966) in space group P2_1/c."]}, "run_times": {"this_property": ["r²SCAN+SOC single point with band energies, 2 runs (12 atoms, 75 k-points): 21 s (bands at 39 k-points) and 32 s (bands at 156 k-points) on 16 vCPUs (Intel Xeon).", "BoltzTraP2, band interpolation and Boltzmann transport (12 atoms, 21 bands, 155 irreducible k-points): 9 s on 4 vCPUs (AMD EPYC).", "BoltzTraP2, band interpolation and search for valleys (12 atoms, 21 bands, 155 irreducible k-points): 3 s on 4 vCPUs (AMD EPYC).", "Together these used 15 vCPU-minutes."]}}